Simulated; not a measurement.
{"formula": "GdPt2", "space_group": "Fd-3m", "property": "orbital make-up of the electronic states", "method": {"name": "r²SCAN, with Löwdin's projections of the states", "program": "our DFT code", "known_error": "In our tests on 61 crystals, our DFT code and VASP agreed within 0.05 eV on a centre and 1 point on a share nine times in ten, but another choice of orbitals often changes a share by 10 to 60% of itself, and typically moves a centre by 0.1 eV, or by 0.3 for an early metal's d and 0.7 for a metal's p."}, "notes": ["Our DFT code projects the states on free atoms' orbitals, made orthogonal by Löwdin's method, and our own script averages over energy, so counts and shares are approximate.", "A shell's centre is the mean energy of the middle 80% of its filled states, over all its element's atoms, and its marks are the means around their 10% and 90% points. Its count includes its share of the bonds, so a formally empty shell has one too.", "r²SCAN puts Gd's filled 4f states about 3 eV too high, and its empty ones too low.", "Energies are from the Fermi level, and states are counted down to −12 eV, or −17 for Gd 5d. A shell may have gaps between its marks, so its centre is a mean and needn't be a level. Weight in a distant band can pull a mark far out, and the centre too.", "Densities of states are of both spins, and are converged to about 5%, except beside narrow peaks and in dips. Those at the Fermi level are averaged over about 0.1 eV, so beside a steep edge they take in its tail.", "The rest of the states lies in shells that aren't named, such as most elements' outer s, or in no orbital, as between the atoms. Most metals' empty p shells aren't projected on, so their neighbours' counts and shares take in part of that weight.", "The d shell of Gd is wide enough to take in part of the neighbours' states, so its weight in the filled states and at the Fermi level can be too high.", "These states are calculated without spin–orbit coupling, which would split Gd 4f and Pt 5d.", "The remaining notes are on the crystal's structure and ground state.", "A real form can lie above another if it is made at high pressure or temperature. DFT can also misrank two forms, as r²SCAN puts rutile above anatase, and hcp Co above bcc.", "r²SCAN can choose the wrong magnetic order in a metal."], "caution": "The crystal's structure or ground state is in some doubt; see the notes after the results.", "structure": {"origin_choice": 2, "cell": {"a": 7.676}, "sites": [["Gd", "8a", 0.125, 0.125, 0.125], ["Pt", "16d", 0.5, 0.5, 0.5]], "relaxed_in": "r²SCAN", "starting_structure": "a measured one from the Crystallography Open Database"}, "values": {"filled_shells": {"Gd 5d": {"electrons_per_atom": 2.1, "centre_eV": -3.2, "lower_mark_eV": -6.0, "upper_mark_eV": -0.4}, "Gd 4f": {"electrons_per_atom": 7.1, "centre_eV": -5.61, "lower_mark_eV": -5.7, "upper_mark_eV": -5.4}, "Pt 5d": {"electrons_per_atom": 8.9, "centre_eV": -3.62, "lower_mark_eV": -5.7, "upper_mark_eV": -1.5}}, "states_at_the_fermi_level_per_eV_per_atom": 0.48, "mean_states_per_eV_per_atom_in_ranges_from_the_fermi_level": {"−1.5 to 0 eV": 0.57, "−0.3 to 0 eV": 0.62, "0 to 0.3 eV": 0.39, "0 to 1.5 eV": 1.28}, "shares_at_the_fermi_level_percent": {"Gd 5d": 35, "Pt 5d": 33, "Gd 4f": 3, "the rest": 30}, "states_at_the_fermi_level_per_eV_per_atom_of_its_element": {"Gd 5d": 0.5, "Gd 4f": 0.043, "Pt 5d": 0.24}}, "ground_state": {"method": "r²SCAN", "program": "our DFT code", "energy_above_hull_meV_per_atom": 17, "magnetic_order": "ferromagnetic", "kind_of_order_is_decided_in_this_method": false}, "notes_on_the_results": {"notes": ["Within 1.5 eV of the Fermi level the density of states, per eV and atom and averaged over about 0.1 eV, is highest (6.06) at the upper end of that range. Within 1.5 eV of the Fermi level it is lowest (0.36) at +0.25 eV.", "The remaining notes are on the crystal's structure and ground state.", "The crystal lies 17 meV per atom above another structure of this formula, one from our own calculations in space group Cmcm.", "The magnetic order is undecided, since the lowest states are too close to rank with confidence."]}, "run_times": {"this_property": ["Our DFT code, r²SCAN single point with density of states (6 atoms, 8×8×8 k-mesh, 15×15×15 k-mesh for the density of states, spin-polarised): 49 s on 4 vCPUs (AMD EPYC)."]}}